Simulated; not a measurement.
{"formula": "Ba2CaIn2P4", "space_group": "C2/m", "property": "relaxed structure and formation energy", "method": {"name": "r²SCAN+rVV10", "program": "dft", "known_error": "On compounds with a large volume per atom in our tests, it missed measured formation enthalpies by 0.06 eV per atom and volumes by 1.7% on average. Its competing phases and elements may have used any of our builds. Put on one zero, their energies agreed within 0.13 meV per atom in nine of ten, but about one magnetic run in fifty ended in another state."}, "notes": ["A learned potential took the relaxation's first steps, and DFT finished it. No distortion of lower symmetry was looked for, except any that an order of spins or orbitals brings, so the crystal may be unstable against one.", "The hull is built from a list of measured and predicted phases of these elements, in the same method. Most of those were relaxed by a learned potential and then loosely by DFT, which in a few left the potential's cell as it was.", "A label such as P1 counts that element's sites, in the structure's order.", "The formation energy is relative to bcc Ba, fcc Ca, fcc In and black P (measured enthalpies usually start from red P or else from white P, which lies higher).", "Our list of phases has no other structure of this formula, so none was compared."], "caution": "Some of these results are doubtful; see the notes after them.", "values": {"formation_energy_eV_per_atom": -1.012, "energy_above_hull_meV_per_atom": 12, "cohesive_energy_eV_per_atom": 3.92, "band_gap_eV": 0.76, "gap_is_direct": false, "least_direct_gap_eV": 0.78, "density_g_per_cm3": 4.6, "volume_Å3_per_atom": 26.78, "magnetic_order": "none", "dimensions_of_bonding": 3, "is_polar": false, "nearest_neighbours_Å": {"In–P": 2.49, "Ca–P": 2.93, "Ba–P": 3.31}, "neighbours": {"Ba": "7 P at 3.31 to 3.42 Å", "Ca": "6 P (4 at 2.93 and 2 at 3.28 Å) [CaP₆ octahedron, uneven bonds]", "In": "4 P (1 at 2.49, 2 at 2.60 and 1 at 2.76 Å) [InP₄ tetrahedron, uneven bonds, angles 102 to 119°]", "P1": "3 In (2 at 2.60 and 1 at 2.76 Å), 1 Ca at 3.28 Å and 3 Ba (1 at 3.39 and 2 at 3.42 Å)", "P2": "1 In at 2.49 Å, 2 Ca at 2.93 Å and 4 Ba (2 at 3.31 and 2 at 3.35 Å)"}, "shortest_distances_of_other_pairs_Å": {"In–In": 3.37, "Ca–In": 3.4, "Ba–Ba": 3.74, "Ba–In": 3.84, "Ba–Ca": 3.99}, "lowest_mixture_of_other_formulas": [{"formula": "Ba3In2P4", "space_group": "C2/c", "share_of_atoms": 0.667, "formation_energy_eV_per_atom": -1.027, "structure_is_from": "the Materials Project"}, {"formula": "Ca3In2P4", "space_group": "Pnnm", "share_of_atoms": 0.333, "formation_energy_eV_per_atom": -1.018, "structure_is_by_analogy": true}], "energy_above_that_mixture_meV_per_atom": 12}, "structure": {"cell": {"a": 16.009, "b": 4.176, "c": 7.614, "beta": 108.73}, "sites": [["Ba", "4i", 0.1219, 0, 0.5464], ["Ca", "2a", 0, 0, 0], ["In", "4i", 0.3339, 0, 0.0098], ["P", "4i", 0.2141, 0, 0.2025], ["P", "4i", 0.4807, 0, 0.254]], "relaxed_in": "r²SCAN+rVV10", "before_relaxation": {"source": "a calculated one from the Alexandria database", "space_group": "C2/m", "cell": {"a": 16.208, "b": 4.218, "c": 7.646, "beta": 108.37}, "sites": [["Ba", "4i", 0.1225, 0, 0.5473], ["Ca", "2a", 0, 0, 0], ["In", "4i", 0.334, 0, 0.0093], ["P", "4i", 0.2142, 0, 0.2033], ["P", "4i", 0.4799, 0, 0.2549]]}}, "notes_on_the_results": {"notes": ["Through its 7 P, Ba shares faces with 3 Ba and 1 Ca, edges with 4 Ba, 1 Ca and 3 In, and corners with 6 Ca and 7 In. Through its 6 P, Ca shares faces with 2 Ba, edges with 2 Ba, 2 Ca and 4 In, and corners with 12 Ba and 2 In. Through its 4 P, In shares edges with 3 Ba, 2 Ca and 2 In, and corners with 7 Ba, 1 Ca and 2 In (In–P–In 107°).", "No moments survive from a start with parallel spins.", "The band gap is indirect, from a point near k = (1, 0.1, 0) to the zone-boundary point k = (1, 0, 0). At their nearest, the two edges' k-points lie 0.16 Å⁻¹ apart. The least direct gap lies at the zone-boundary point k = (1, 0, 0). Here k is in the reciprocal axes of the conventional cell.", "At its size, the gap in r²SCAN+rVV10 is typically 20 to 40% too narrow, by our tests, and can be under half the real one."]}, "run_times": {"relaxation_and_ground_state": ["The learned potential PET-MAD, first guess at the structure, which DFT may not use (9 atoms): 11 s on 4 vCPUs (AMD EPYC).", "r²SCAN+rVV10 single point, 2 runs (9 atoms): 9 s (36 k-points, spin-polarised) and 13 s (160 k-points) on 4 vCPUs (AMD EPYC).", "r²SCAN+rVV10 relaxation (9 atoms, 80 k-points, 7 steps): 13 s on 16 vCPUs (AMD EPYC).", "r²SCAN+rVV10 single point with band energies (9 atoms, 96 k-points, bands at 178 k-points): 12 s on 16 vCPUs (AMD EPYC).", "r²SCAN+rVV10 single point with band energies, 2 runs (9 atoms, 96 k-points): 14 s (bands at 25 k-points) and 14 s (bands at 26 k-points) on 4 vCPUs (AMD EPYC).", "Together these used 11 vCPU-minutes."]}}